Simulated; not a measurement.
{"series": "Adatoms on graphene", "what_changes": "the adatom", "about": "These values are gathered from the members' own records, and the series may have further members that aren't given here. A pair of members is compared in the methods that have both. The methods disagree on it if two put it in opposite orders, each by more than any stated margin, and it's otherwise too close to tell if one is within that margin. Signs are counted likewise. A percentage is null where the mean size is within the margin. Agreement between methods doesn't show that they're right.", "quantities": [{"quantity": "adsorption energy, in eV", "methods_and_checks": ["Plane-wave PAW in the DFT code. Sites and paths were searched on a learned potential that was corrected to each member's first method, and were converged in every semilocal one, while any hybrid's values are single points. An adsorption energy is from the clean slab and the free atom, and is negative where the atom binds. Against 26 measured adsorption energies of metal atoms, nearly all on metals, r²SCAN+rVV10's median error is 26% (0.53 eV; always guessing the measured median gives 15%), and it binds too strongly in 21. That misses our mark of 10%."], "members": [{"member": "H", "r²SCAN+rVV10": -0.875, "rev-vdW-DF2": -0.962, "PBEsol": -0.938}, {"member": "N", "note": "Its own record lists a doubt.", "r²SCAN+rVV10": -0.412, "rev-vdW-DF2": -0.816, "PBEsol": -1.219}, {"member": "O", "r²SCAN+rVV10": -1.766, "rev-vdW-DF2": -2.152, "PBEsol": -2.579}, {"member": "F", "r²SCAN+rVV10": -1.543, "rev-vdW-DF2": -1.9, "PBEsol": -2.051}, {"member": "Na", "r²SCAN+rVV10": -0.795, "rev-vdW-DF2": -0.685, "PBEsol": -0.749}, {"member": "Mg", "note": "Its own record lists a doubt.", "r²SCAN+rVV10": -0.14, "rev-vdW-DF2": -0.154, "PBEsol": -0.06}, {"member": "Al", "r²SCAN+rVV10": -1.012, "rev-vdW-DF2": -1.105, "PBEsol": -1.264}, {"member": "Si", "r²SCAN+rVV10": -0.541, "rev-vdW-DF2": -0.674, "PBEsol": -0.829}, {"member": "P", "note": "Its own record lists a doubt.", "r²SCAN+rVV10": -0.135, "rev-vdW-DF2": -0.157, "PBEsol": -0.167}, {"member": "S", "r²SCAN+rVV10": -0.535, "rev-vdW-DF2": -0.77, "PBEsol": -1.023}, {"member": "Cl", "r²SCAN+rVV10": -0.87, "rev-vdW-DF2": -1.01, "PBEsol": -0.904}, {"member": "Ti", "note": "Its own record lists a doubt.", "r²SCAN+rVV10": -1.473}, {"member": "V", "note": "Its own record lists a doubt.", "r²SCAN+rVV10": -1.094}, {"member": "Cr", "r²SCAN+rVV10": -0.412, "rev-vdW-DF2": -0.424, "PBEsol": -0.519}, {"member": "Mn", "note": "Its own record lists a doubt.", "r²SCAN+rVV10": -0.407, "rev-vdW-DF2": -0.196, "PBEsol": -0.48}, {"member": "Fe", "note": "Its own record lists a doubt.", "r²SCAN+rVV10": -0.648, "rev-vdW-DF2": -0.865, "PBEsol": -1.449}, {"member": "Co", "note": "Its own record lists a doubt.", "r²SCAN+rVV10": -0.811, "rev-vdW-DF2": -1.155, "PBEsol": -1.766}, {"member": "Ni", "note": "Its own record lists a doubt.", "r²SCAN+rVV10": -1.187, "rev-vdW-DF2": -1.551, "PBEsol": -2.093}, {"member": "Cu", "r²SCAN+rVV10": -0.622, "rev-vdW-DF2": -0.409, "PBEsol": -0.549}, {"member": "Zn", "note": "Its own record lists a doubt.", "r²SCAN+rVV10": -0.146, "rev-vdW-DF2": -0.13, "PBEsol": -0.049}, {"member": "Ga", "r²SCAN+rVV10": -0.918, "rev-vdW-DF2": -0.98, "PBEsol": -1.119}, {"member": "Ge", "r²SCAN+rVV10": -0.499, "rev-vdW-DF2": -0.564, "PBEsol": -0.632}, {"member": "Y", "note": "Its own record lists a doubt.", "r²SCAN+rVV10": -1.73, "rev-vdW-DF2": -1.693, "PBEsol": -1.952}, {"member": "Zr", "r²SCAN+rVV10": -1.832, "rev-vdW-DF2": -2.157, "PBEsol": -2.494}, {"member": "Nb", "note": "Its own record lists a doubt.", "r²SCAN+rVV10": -1.301, "PBEsol": -1.994}, {"member": "Mo", "note": "Its own record lists a doubt.", "r²SCAN+rVV10": -0.296, "rev-vdW-DF2": -0.482, "PBEsol": -0.802}, {"member": "Ru", "r²SCAN+rVV10": -1.402, "rev-vdW-DF2": -1.831, "PBEsol": -2.331}, {"member": "Rh", "r²SCAN+rVV10": -1.402, "rev-vdW-DF2": -1.892, "PBEsol": -2.34}, {"member": "Pd", "r²SCAN+rVV10": -1.513, "rev-vdW-DF2": -1.32, "PBEsol": -1.537}, {"member": "Ag", "note": "Its own record lists a doubt.", "r²SCAN+rVV10": -0.274, "rev-vdW-DF2": -0.18, "PBEsol": -0.103}, {"member": "In", "r²SCAN+rVV10": -0.863, "rev-vdW-DF2": -0.9, "PBEsol": -0.958}, {"member": "Sn", "r²SCAN+rVV10": -0.46, "rev-vdW-DF2": -0.491, "PBEsol": -0.456}, {"member": "Sb", "note": "Its own record lists a doubt.", "r²SCAN+rVV10": -0.167, "rev-vdW-DF2": -0.181, "PBEsol": -0.041}, {"member": "Hf", "note": "Its own record lists a doubt.", "r²SCAN+rVV10": -1.602, "rev-vdW-DF2": -1.63, "PBEsol": -1.957}, {"member": "Ta", "note": "Its own record lists a doubt.", "r²SCAN+rVV10": -1.754}, {"member": "W", "note": "Its own record lists a doubt.", "r²SCAN+rVV10": -0.584, "rev-vdW-DF2": -0.726, "PBEsol": -1.029}, {"member": "Re", "note": "Its own record lists a doubt.", "r²SCAN+rVV10": -0.216, "rev-vdW-DF2": -0.198, "PBEsol": -0.761}, {"member": "Os", "r²SCAN+rVV10": -0.882, "rev-vdW-DF2": -1.162, "PBEsol": -1.749}, {"member": "Ir", "r²SCAN+rVV10": -1.177, "rev-vdW-DF2": -1.52, "PBEsol": -1.88}, {"member": "Pt", "r²SCAN+rVV10": -1.741, "rev-vdW-DF2": -1.869, "PBEsol": -2.115}, {"member": "Au", "r²SCAN+rVV10": -0.5, "rev-vdW-DF2": -0.384, "PBEsol": -0.408}, {"member": "Pb", "r²SCAN+rVV10": -0.469, "rev-vdW-DF2": -0.493, "PBEsol": -0.425}, {"member": "Bi", "note": "Its own record lists a doubt.", "r²SCAN+rVV10": -0.181, "rev-vdW-DF2": -0.186, "PBEsol": -0.041}]}, {"quantity": "barrier for hopping, in the easiest direction, in eV", "methods_and_checks": ["Plane-wave PAW in the DFT code. Sites and paths were searched on a learned potential that was corrected to each member's first method, and were converged in every semilocal one, while any hybrid's values are single points. A barrier for hopping is the highest saddle on the lowest route that was found from the adatom's lowest site to a copy of it, less that site's energy. On flat faces, mostly of metals, r²SCAN+rVV10's barriers have a median error of 26% against 87 measurements, which misses our mark of 20%. Only 9 of them weren't on metals."], "members": [{"member": "N", "note": "Its own record lists a doubt.", "rev-vdW-DF2": 0.865, "PBEsol": 1.05}, {"member": "O", "r²SCAN+rVV10": 0.826, "rev-vdW-DF2": 0.708, "PBEsol": 0.901}, {"member": "F", "r²SCAN+rVV10": 0.308, "rev-vdW-DF2": 0.238, "PBEsol": 0.403}, {"member": "Na", "r²SCAN+rVV10": 0.109, "rev-vdW-DF2": 0.076, "PBEsol": 0.102}, {"member": "Mg", "note": "Its own record lists a doubt.", "r²SCAN+rVV10": 0.002, "rev-vdW-DF2": 0.002, "PBEsol": 0.005}, {"member": "Al", "r²SCAN+rVV10": 0.102, "rev-vdW-DF2": 0.093, "PBEsol": 0.138}, {"member": "Si", "r²SCAN+rVV10": 0.029, "rev-vdW-DF2": 0.065, "PBEsol": 0.067}, {"member": "P", "note": "Its own record lists a doubt.", "r²SCAN+rVV10": 0.002, "PBEsol": 0.339}, {"member": "S", "r²SCAN+rVV10": 0.314, "rev-vdW-DF2": 0.27, "PBEsol": 0.396}, {"member": "Cl", "r²SCAN+rVV10": 0.012, "rev-vdW-DF2": 0.01, "PBEsol": 0.013}, {"member": "Ti", "note": "Its own record lists a doubt.", "r²SCAN+rVV10": 0.328}, {"member": "V", "note": "Its own record lists a doubt.", "r²SCAN+rVV10": 0.165}, {"member": "Cr", "rev-vdW-DF2": 0.006, "PBEsol": 0.071}, {"member": "Mn", "note": "Its own record lists a doubt.", "r²SCAN+rVV10": 0.125, "rev-vdW-DF2": 0.04, "PBEsol": 0.119}, {"member": "Fe", "note": "Its own record lists a doubt.", "r²SCAN+rVV10": 0.077, "rev-vdW-DF2": 0.411, "PBEsol": 0.799}, {"member": "Co", "note": "Its own record lists a doubt.", "r²SCAN+rVV10": 0.071, "rev-vdW-DF2": 0.402, "PBEsol": 0.648}, {"member": "Ni", "note": "Its own record lists a doubt.", "r²SCAN+rVV10": 0.256, "rev-vdW-DF2": 0.192, "PBEsol": 0.369}, {"member": "Cu", "r²SCAN+rVV10": 0.004, "rev-vdW-DF2": 0.007, "PBEsol": 0.013}, {"member": "Zn", "note": "Its own record lists a doubt.", "r²SCAN+rVV10": 0.006, "rev-vdW-DF2": 0.005, "PBEsol": 0.007}, {"member": "Ga", "r²SCAN+rVV10": 0.102, "rev-vdW-DF2": 0.09, "PBEsol": 0.137}, {"member": "Ge", "r²SCAN+rVV10": 0.01, "rev-vdW-DF2": 0.008, "PBEsol": 0.042}, {"member": "Y", "note": "Its own record lists a doubt.", "rev-vdW-DF2": 0.255}, {"member": "Zr", "r²SCAN+rVV10": 0.449, "rev-vdW-DF2": 0.588, "PBEsol": 0.662}, {"member": "Nb", "note": "Its own record lists a doubt.", "r²SCAN+rVV10": 0.219, "PBEsol": 0.587}, {"member": "Mo", "note": "Its own record lists a doubt.", "r²SCAN+rVV10": 0.009, "PBEsol": 0.43}, {"member": "Ru", "r²SCAN+rVV10": 0.499, "rev-vdW-DF2": 0.62, "PBEsol": 0.809}, {"member": "Rh", "r²SCAN+rVV10": 0.127, "rev-vdW-DF2": 0.226, "PBEsol": 0.365}, {"member": "Pd", "r²SCAN+rVV10": 0.036, "rev-vdW-DF2": 0.036, "PBEsol": 0.043}, {"member": "Ag", "note": "Its own record lists a doubt.", "r²SCAN+rVV10": 0.002, "rev-vdW-DF2": 0.0, "PBEsol": 0.002}, {"member": "In", "r²SCAN+rVV10": 0.084, "rev-vdW-DF2": 0.059, "PBEsol": 0.102}, {"member": "Sn", "r²SCAN+rVV10": 0.014, "rev-vdW-DF2": 0.005, "PBEsol": 0.006}, {"member": "Sb", "note": "Its own record lists a doubt.", "r²SCAN+rVV10": 0.0, "rev-vdW-DF2": 0.001, "PBEsol": 0.001}, {"member": "Hf", "note": "Its own record lists a doubt.", "r²SCAN+rVV10": 0.38}, {"member": "Ta", "note": "Its own record lists a doubt.", "r²SCAN+rVV10": 0.618}, {"member": "W", "note": "Its own record lists a doubt.", "r²SCAN+rVV10": 0.007, "rev-vdW-DF2": 0.072, "PBEsol": 0.277}, {"member": "Re", "note": "Its own record lists a doubt.", "r²SCAN+rVV10": 0.0, "rev-vdW-DF2": 0.001, "PBEsol": 0.52}, {"member": "Os", "rev-vdW-DF2": 0.417, "PBEsol": 0.653}, {"member": "Ir", "r²SCAN+rVV10": 0.09, "rev-vdW-DF2": 0.037, "PBEsol": 0.061}, {"member": "Pt", "r²SCAN+rVV10": 0.176, "rev-vdW-DF2": 0.154, "PBEsol": 0.159}, {"member": "Au", "r²SCAN+rVV10": 0.028, "rev-vdW-DF2": 0.033, "PBEsol": 0.037}, {"member": "Pb", "r²SCAN+rVV10": 0.012, "rev-vdW-DF2": 0.006, "PBEsol": 0.002}, {"member": "Bi", "note": "Its own record lists a doubt.", "rev-vdW-DF2": 0.002}]}]}